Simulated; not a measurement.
{"formula": "RuIn3", "space_group": "P4_2/mnm", "property": "the gap in a hybrid made for molecules, with unscreened exchange at long range", "method": {"name": "a long-range corrected hybrid, starting from the crystal as relaxed in r²SCAN", "program": "dft", "settings": {"hybrid": "CAM-B3LYP"}, "run_in": "CAM-B3LYP", "as_run": ["The DFT code calculated the crystal as relaxed in r²SCAN, with no atom moved, in CAM-B3LYP, which has 19% exact exchange at short range and 65% at long range, with parameters fitted to molecules."], "in_general": "CAM-B3LYP (Yanai et al., 2004) and LC-ωPBE (Vydrov and Scuseria, 2006) lack a crystal's screening. Spin–orbit coupling and zero-point motion are left out. Allowing for those, in our tests CAM-B3LYP's gaps were 1 to 3 eV too wide in semiconductors and main-group oxides, and LC-ωPBE's 4 to 5, reaching 5 and 7 with partly filled d shells. CAM-B3LYP was within about 1 eV in alkali halides and alkaline-earth fluorides. The DFT code gives the levels and the moments. Our own scripts find the band edges, taking levels between the k-mesh's points from a like hybrid of shorter range."}, "notes": ["The DFT code calculated the crystal as relaxed in r²SCAN, with no atom moved, in CAM-B3LYP, which has 19% exact exchange at short range and 65% at long range, with parameters fitted to molecules."], "values": {"band_gap_by_CAM-B3LYP_in_eV": 2.7}, "structure": {"cell": {"a": 7.023, "c": 7.298}, "sites": [["Ru", "4f", 0.1561, 0.1561, 0], ["In", "4c", 0, 0.5, 0], ["In", "8j", 0.3449, 0.3449, 0.2636]], "relaxed_in": "r²SCAN", "starting_structure": "a calculated one from the Materials Project"}, "notes_on_the_results": {"notes": ["Band gap (CAM-B3LYP): 2.70 eV, indirect, from a point near k = (0.46, 0.42, 0.5) to a point near k = (0, 0, 0.4). The least direct gap is 3.21 eV, at a point near k = (0.46, 0.42, 0.5). r²SCAN's own gap is 0.39 eV, and its least direct gap is 0.77 eV. Here k is in the reciprocal axes of the conventional cell."]}, "run_times": {"this_calculation": ["CAM-B3LYP single point (16 atoms, 54 k-points): 2.1 min on 16 vCPUs (Intel Xeon).", "The DFT code, double-range-separated hybrid single point with band energies (16 atoms, 54 k-points, bands at 10 k-points): 7.4 min on 16 vCPUs (Intel Xeon).", "Together these used 2.5 vCPU-hours."]}}